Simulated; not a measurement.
{"step": "Mo(NH3)F3* → MoF3* + NH3*", "face": "β-Mo₂N(001)", "about": "Part of a network of reactions for the thermal atomic layer deposition of Mo2N on itself. The slab was cut from the crystal at rev-vdW-DF2's lattice (a = 4.244, c = 7.987 Å), and is 10.3 Å thick, with its lowest 67% of atoms held and Mo and N outermost. In rev-vdW-DF2 it had the lowest surface energy of 12 endings with the film's own formula, of 8 low-index faces that aren't polar, each in its smallest cell. In rev-vdW-DF2's tests of this slab with Cl, CO and an adatom, a finer k-mesh than the energies' moved an energy of adsorption by up to 0.03 eV (1.3%), a wider cell (where the site was the same) by 0.01 eV (0.4%), and more held layers by 0.01 eV (0.6%), where the percentages are of those energies' mean size. In rev-vdW-DF2 3.5% of the bulk crystal's phonon modes are imaginary, down to 125i cm⁻¹, so it may distort, though this slab didn't. By that functional's static energies this ending would take up more N wherever the film is stable, so a lone fragment here binds to a face that would probably be partly covered. Vibrations are taken on a rigid slab, so by the reduced mass the stretch of a bond to one of its N, other than H's, can be a quarter or more too low. The film is taken to be this form of the crystal, though it may grow in another, or be amorphous.", "method": "Plane-wave PAW DFT in our DFT code. rev-vdW-DF2 made the structures and vibrations, from starts that learned potentials proposed, and r²SCAN+rVV10, optB88-vdW and RPBE are single points on those structures. optB88-vdW is close kin to rev-vdW-DF2, so their agreement shows little, and RPBE has no dispersion, so it binds large fragments too weakly. A star marks what is adsorbed. Each fragment is alone in its cell on a clean face, where a film that grows is crowded and rough. Energies are electronic, with no zero-point energy unless they say so. The slab is Mo72N36, with its lowest 72 atoms held, in a cell of 1.08 nm² by 27.5 Å, with a dipole correction. Its k-mesh is 2×2 shifted for structures and 3×3 shifted for energies, which are extrapolated from a Gaussian smearing of 0.2 eV. Each energy had a search for lower electronic states. rev-vdW-DF2's also tested for a magnet, and the other methods have spin only where it found one. Wavenumbers are with the slab held still, so by the reduced mass the stretch of a bond to one of its atoms is too low, by up to about half where that atom is much the lighter. Reactants and products are each at their lowest found, and apart, from runs that aren't among those timed here. Atoms count as bonded within 1.22 times the sum of their covalent radii plus 0.1 Å, and hollows of different stacking aren't told apart.", "search": "The learned potential PET-MAD began 18 scans and 40 guesses with the bonds half made, and refined the lowest, which it also tried at 24 other places. Another learned potential climbed from 32 copies of the lowest tops. DFT tried 2 of the lowest paths, and a lower one may exist. Moves between sites and conformers are taken to be faster than the step. One calculator jumped between all these structures, which is the likely cause of any warning on its trajectory's energy.", "known_errors": ["Against 15 barriers of small molecules on Ru, Rh, Ir and NiAl, derived from measurements (three are those of functionals that match molecular beams, one of them RPBE), the mean absolute error was 0.41 eV (46% of the mean size) in rev-vdW-DF2, 0.50 (55%) in r²SCAN+rVV10, 0.35 (39%) in optB88-vdW and 0.16 (18%) in RPBE. On average rev-vdW-DF2 put the 7 from the gas 0.56 eV (77%) too low, the 5 splittings on the surface 0.29 eV (31%) too low and the 3 recombinations 0.28 eV (22%) too high. In rev-vdW-DF2, 29 differences between them of over 0.2 eV (0.87 on average) were 58% off, and 86% had the right sign. So rev-vdW-DF2 missed our pass mark (0.2 eV and 25%, with differences under 50% off and 85% right in sign). RPBE met it. Trends between faces are barely tested. No measured case had a halogen, a precursor or a large ligand, or was on Mo or a silicide.", "In all 26 whole reactions that were checked against tabulated enthalpies (of metal halides, carbonyls and RuO₄), all four methods put the way from the gaseous precursor to the film too far uphill, by a mean 1.6 to 1.9 eV a molecule (47% to 57% of the mean size). Their spread doesn't show this error, and how it's shared among the steps is unknown.", "A random 162 steps were searched again on PET-MAD alone, about three times as hard and from another seed. In rev-vdW-DF2 its top was over 0.1 eV lower (about 14% of a typical barrier) in 24, and that much higher in 11. Only 10 of the lower ones were converged saddles that lead to the products, and those were at most 0.5 eV lower.", "As a test of the program alone, VASP made r²SCAN+rVV10 single points on the same structures for 1099 steps of smaller fragments without spin. Its barriers differed from our DFT code's by a mean 0.004 eV (0.6% of their mean size), and by at most 0.03."], "outcome": "The top is a saddle that was converged on DFT's forces, with a negative curvature along its mode. DFT relaxations from its two sides gave the structures before and after it. Those could stop at 0.05 eV/Å, so either may be a shelf and no true minimum.", "top_above_the_reactants_eV": {"rev-vdW-DF2": 0.93, "r²SCAN+rVV10": 0.72, "optB88-vdW": 0.95, "RPBE": 1.03, "range": "0.31 eV, 34% of their mean size (0.23 eV without RPBE)"}, "reaction_energy_eV": {"rev-vdW-DF2": -0.12, "r²SCAN+rVV10": -0.05, "optB88-vdW": -0.04, "RPBE": -0.05, "range": "0.08 eV, of values near zero (0.08 eV without RPBE)", "signs": "agree"}, "rates": {"about": "By transition-state theory, at kT/h over the highest in free energy of the top and the two sides, with no tunnelling, diffusion or count of equivalent paths. Where two fragments meet, a constant is per site, and is to be multiplied by both coverages. The adsorbate's atoms vibrate harmonically on a rigid slab, with imaginary modes and those under 50 cm⁻¹ raised to that, which understates the entropy of what is loosely bound.", "°C": [200, 300, 400], "forward": {"rev-vdW-DF2_zero_point_change_to_the_top_eV": -0.04, "rev-vdW-DF2_prefactor_over_the_top_at_300_°C_per_s": "2.3e+12", "log10_rate_constant_per_s": {"rev-vdW-DF2": [2.8, 4.5, 5.7], "r²SCAN+rVV10": [5.2, 6.4, 7.3], "optB88-vdW": [2.7, 4.4, 5.6], "RPBE": [1.8, 3.7, 5.0], "range": [3.4, 2.7, 2.3], "range_without_RPBE": [2.5, 2.0, 1.7]}}, "backward": {"rev-vdW-DF2_zero_point_change_to_the_top_eV": -0.06, "rev-vdW-DF2_prefactor_over_the_top_at_300_°C_per_s": "2.9e+12", "log10_rate_constant_per_s": {"rev-vdW-DF2": [1.8, 3.7, 5.1], "r²SCAN+rVV10": [4.9, 6.2, 7.2], "optB88-vdW": [2.5, 4.3, 5.5], "RPBE": [1.5, 3.4, 4.8], "range": [3.4, 2.8, 2.4], "range_without_RPBE": [3.1, 2.5, 2.1]}}}, "in_rev-vdW-DF2": {"apart": {"Mo(NH3)F3*": "Mo to 4 Mo; F to 1 Mo (×3)", "MoF3*": "Mo to 4 Mo; F to 1 Mo (×2)", "NH3*": "N to 1 Mo"}, "along_the_path": {"before": {"eV_against_the_top_on_the_structures_mesh": -0.91, "parting_Mo1–N5_Å": 2.25, "bonded": "Mo to 4 Mo; F to 1 Mo (×3)"}, "top": {"eV_against_the_top_on_the_structures_mesh": 0.0, "parting_Mo1–N5_Å": 2.8, "bonded": "Mo to 4 Mo; F to 1 Mo (×3); N to 1 Mo"}, "after": {"eV_against_the_top_on_the_structures_mesh": -0.8, "parting_Mo1–N5_Å": 3.08, "bonded": "Mo to 4 Mo; F to 1 Mo (×2); N to 1 Mo"}}, "at_the_top": {"bonds_to_the_slab_Å": {"Mo1–Mo(s)": [2.59, 2.73, 2.74, 2.98], "F2–Mo(s)": [2.14], "F3–Mo(s)": [2.14], "F4–Mo(s)": [2.2], "N5–Mo(s)": [2.33]}, "own_bonds_Å": {"Mo1–F2": 2.04, "Mo1–F3": 2.03, "Mo1–F4": 2.04, "N5–H6": 1.04, "N5–H7": 1.03, "N5–H8": 1.03}, "bader_charge_e": -0.94, "bader_charges_e": {"Mo1": 1.1, "F2": -0.7, "F3": -0.7, "F4": -0.68, "N5": -1.1, "H6": 0.36, "H7": 0.39, "H8": 0.39}, "work_function_eV": {"clean": 4.15, "with_it": 3.75}, "d_band_centre_of_the_bonded_atoms_when_clean_eV": -0.3, "moment_of_the_cell_μB": 1.37, "largest_move_of_a_slab_atom_Å": 0.11, "wavenumbers_cm-1": "113i 79 97 114 118 141 151 180 215 223 287 291 299 428 442 471 482 617 1156 1556 1566 3132 3327 3408", "structure_Å": "Mo1 0.00 0.00 1.56; F2 1.55 -1.27 1.92; F3 -1.26 1.55 1.92; F4 -1.42 -1.41 1.96; N5 1.96 1.94 2.04; H6 2.69 2.67 1.91; H7 1.20 2.37 2.58; H8 2.39 1.18 2.58; Mo(s) 1.67 1.66 -0.26; Mo(s) -1.32 -1.31 -0.23; Mo(s) 1.64 -1.28 -0.22; Mo(s) -1.26 1.64 -0.22"}}, "doubts": ["Some of these results are doubtful; see the notes after them."], "notes_on_the_results": {"doubts": ["NH3* had the program's warning on its electronic state: density in vacuum.", "The top has a moment in r²SCAN+rVV10 that differs from rev-vdW-DF2's by over 2 μB, so that energy may include the slab's own magnetism."]}, "run_times": ["a search for a fragment's poses with the learned potential PET-MAD (116 atoms): 1,133 s on 16 vCPUs (AMD EPYC).", "a search for a step's saddles with the learned potential PET-MAD (116 atoms): 1,647 s on 16 vCPUs (Intel Xeon).", "rev-vdW-DF2 search for a saddle and its ends in our DFT code, with the learned potential PET-MAD choosing the steps, 2 runs (116 atoms): 656 to 5,282 s each on 16 vCPUs (Intel Xeon).", "rev-vdW-DF2 relaxation of a slab in our DFT code (108 atoms): 56 s on 16 vCPUs (AMD EPYC).", "rev-vdW-DF2 single point on a slab in our DFT code, with a search for lower electronic states, 2 runs (108 atoms): 31 to 1,487 s each on 16 vCPUs (AMD EPYC, Intel Xeon).", "r²SCAN+rVV10 single point on a slab in our DFT code, with a search for lower electronic states (108 atoms): 227 s on 16 vCPUs (AMD EPYC).", "optB88-vdW single point on a slab in our DFT code, with a search for lower electronic states (108 atoms): 95 s on 16 vCPUs (Intel Xeon).", "RPBE single point on a slab in our DFT code, with a search for lower electronic states (108 atoms): 122 s on 16 vCPUs (Intel Xeon).", "searches for saddles and their ends with a learned potential, and not DFT (116 atoms): 23 s on one shared H100.", "rev-vdW-DF2 single point on a slab in our DFT code, with a search for lower electronic states (116 atoms): 534 s on 32 vCPUs (AMD EPYC).", "r²SCAN+rVV10 single point on a slab in our DFT code, with a search for lower electronic states (116 atoms): 3,077 s on 32 vCPUs (Intel Xeon).", "optB88-vdW single point on a slab in our DFT code, with a search for lower electronic states (116 atoms): 270 s on 32 vCPUs (Intel Xeon).", "RPBE single point on a slab in our DFT code, with a search for lower electronic states (116 atoms): 197 s on 32 vCPUs (AMD EPYC).", "rev-vdW-DF2 force constants of an adsorbate by finite differences in our DFT code, 2 runs (116 atoms): 1,282 to 3,919 s each on 16 vCPUs (Intel Xeon)."]}